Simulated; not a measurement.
{"formula": "EuTiO3", "space_group": "Pm-3m", "property": "the f ion's valence, multiplet and levels, and the gap that they leave", "method": {"name": "the Hubbard-I limit, starting from the crystal as relaxed in r²SCAN", "program": "Elk 10.2.4; Quantum ESPRESSO 7.5 for the free ion's tabulated level and orbital", "run_in": "PBEsol", "as_run": ["Hubbard-I limit, from all-electron PBEsol without spin in Elk, with Eu's 4f electrons held in its core. The model omits their mixing with the bands, and their crystal field. The count is changed on every Eu at once, so a dilute one's levels may differ."], "by_quantity": ["band gap: PBEsol with Hubbard-I f levels", "effective moment of the f ion: the free ion's multiplets, at 300 K", "valence of the f ion: Hubbard-I limit"], "in_general": "All-electron PBEsol holds the f electrons in the core. Half an electron more or fewer gives the energy to gain or lose one. The free ion's multiplets are added, scaled to the lanthanides' measured spectra and ionisation energies (NIST). Mixing, crystal field and relaxation are left out. The loss energy is within 0.4 eV of EuO's and Ce₂O₃'s measured gaps, the gain energy 1 eV under Eu₂O₃'s (arXiv:1203.6771, cond-mat/0503667). Elk gives the crystal's levels, Quantum ESPRESSO the free ion's level and orbital, and TRIQS its multiplets. Our own scripts integrate the orbital's repulsion, add these up and choose the valence.", "caveats": ["The ground state's runs didn't search the filling of the open d or f shell, so a state of lower energy, perhaps with a gap, may have been missed.", "The f level, and any gap that it sets, moves by about 0.3 eV with the size of the sphere in which the f electrons are held."]}, "notes": ["Hubbard-I limit, from all-electron PBEsol without spin in Elk, with Eu's 4f electrons held in its core. The model omits their mixing with the bands, and their crystal field. The count is changed on every Eu at once, so a dilute one's levels may differ.", "The free ion's ground multiplet is ⁸S7/2, with g = 1.99 and a saturated moment of 7.0 μB, and the next lies 3.2 eV higher. Its effective moment at 300 K is 7.9 μB."], "caution": "Some of these results are doubtful; see the notes after them.", "structure": {"cell": {"a": 3.899}, "sites": [["Eu", "1a", 0, 0, 0], ["Ti", "1b", 0.5, 0.5, 0.5], ["O", "3c", 0, 0.5, 0.5]], "relaxed_in": "r²SCAN", "starting_structure": "a measured one from the Crystallography Open Database"}, "values": {"f_ion's_valence_in_the_Hubbard-I_limit": 2, "energy_to_lift_an_f_electron_into_the_empty_bands_in_the_Hubbard-I_limit_in_eV": 1.7, "energy_to_bring_an_electron_from_the_filled_bands_into_the_f_shell_in_the_Hubbard-I_limit_in_eV": null, "gap_in_the_Hubbard-I_limit_where_it_is_zero_or_a_4f_level_sets_it_in_eV": 1.7, "PBEsol_gap_of_the_bands_other_than_f_at_the_valence_in_the_Hubbard-I_limit_in_eV": 1.8, "free_f_ion's_effective_moment_at_300_K_in_μB": 7.9}, "notes_on_the_results": {"notes": ["Eu is divalent here, with seven 4f electrons. For each Eu, it would cost 1.7 eV to lift one into the empty bands. The cost of adding one to a divalent ion is too high to be calculated.", "With divalent Eu, the other bands have a gap of 1.8 eV, which PBEsol usually makes 1 to 2 eV too small. The smallest gap is probably that from 4f to the empty bands, here 1.7 eV.", "The cost of lifting an electron can lie well above the absorption edge where the empty bands are another cation's, and in some compounds of Ce and Pr."], "on_the_method": {"caveats": ["The smallest gap is probably that from 4f to the empty bands, here 1.7 eV."]}}, "run_times": {"this_calculation": ["Elk, PBEsol all-electron ground state with f electrons in the core, 2 runs (5 atoms): 17 to 22 s each on 16 vCPUs."]}}